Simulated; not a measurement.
{"formula": "YMoON2", "space_group": "P1", "property": "orbital make-up of the electronic states", "method": {"name": "r²SCAN, with Löwdin's projections of the states", "program": "our DFT code", "known_error": "In our tests on 61 crystals, our DFT code and VASP agreed within 0.05 eV on a centre and 1 point on a share nine times in ten, but another choice of orbitals often changes a share by 10 to 60% of itself, and typically moves a centre by 0.1 eV, or by 0.3 for an early metal's d and 0.7 for a metal's p."}, "notes": ["Our DFT code projects the states on free atoms' orbitals, made orthogonal by Löwdin's method, and our own script averages over energy, so counts and shares are approximate.", "A shell's centre is the mean energy of the middle 80% of its filled states, over all its element's atoms, and its marks are the means around their 10% and 90% points. Its count includes its share of the bonds, so a formally empty shell has one too.", "What a shell has below the lowest energy that is counted, as in the 2s bands of N, O and F, is left out, so its count can be short.", "Energies are from the Fermi level, and states are counted down to −12 eV. A shell may have gaps between its marks, so its centre is a mean and needn't be a level. Weight in a distant band can pull a mark far out, and the centre too.", "Densities of states are of both spins, and are converged to about 5%, except beside narrow peaks and in dips. Those at the Fermi level are averaged over about 0.1 eV, so beside a steep edge they take in its tail.", "The rest of the states lies in shells that aren't named, such as most elements' outer s, or in no orbital, as between the atoms. Most metals' empty p shells aren't projected on, so their neighbours' counts and shares take in part of that weight.", "The d shell of Y is wide enough to take in part of the neighbours' states, so its weight in the filled states and at the Fermi level can be too high."], "structure": {"cell": {"a": 5.421, "b": 9.617, "c": 9.621, "alpha": 108.1, "beta": 90.11, "gamma": 90.35}, "sites": [["Y", "1a", 0, 0, 0], ["Y", "1a", -0.0011, 0.5048, 0.5048], ["Y", "1a", 0.0184, 0.19, 0.6985], ["Y", "1a", 0.0354, 0.6876, 0.1875], ["Y", "1a", 0.4945, 0.4338, 0.9313], ["Y", "1a", 0.5023, 0.9312, 0.4293], ["Y", "1a", 0.5232, 0.2378, 0.2452], ["Y", "1a", 0.538, 0.747, 0.7435], ["Mo", "1a", 0.0027, 0.1058, 0.3631], ["Mo", "1a", 0.0466, 0.8468, 0.5799], ["Mo", "1a", 0.4921, 0.0937, 0.8585], ["Mo", "1a", 0.4936, 0.3515, 0.5886], ["Mo", "1a", 0.5057, 0.571, 0.3299], ["Mo", "1a", 0.5444, 0.848, 0.0862], ["Mo", "1a", 0.9916, 0.578, 0.8426], ["Mo", "1a", 0.9967, 0.346, 0.0883], ["O", "1a", 0.1239, 0.1901, 0.2004], ["O", "1a", 0.1317, 0.6984, 0.7052], ["O", "1a", 0.2302, 0.9022, 0.2232], ["O", "1a", 0.3236, 0.6602, 0.9804], ["O", "1a", 0.6179, 0.231, 0.7377], ["O", "1a", 0.6372, 0.7334, 0.2428], ["O", "1a", 0.7286, 0.7128, 0.53], ["O", "1a", 0.8252, 0.9573, 0.774], ["N", "1a", 0.2135, 0.4167, 0.7187], ["N", "1a", 0.2177, 0.2126, 0.9254], ["N", "1a", 0.2209, 0.7184, 0.4241], ["N", "1a", 0.316, 0.4677, 0.172], ["N", "1a", 0.3165, 0.9661, 0.6716], ["N", "1a", 0.3192, 0.1651, 0.4662], ["N", "1a", 0.4274, 0.454, 0.4541], ["N", "1a", 0.4298, 0.9527, 0.9618], ["N", "1a", 0.7152, 0.51, 0.7171], ["N", "1a", 0.7155, 0.2125, 0.014], ["N", "1a", 0.7258, 0.009, 0.2156], ["N", "1a", 0.8133, 0.7582, 0.9683], ["N", "1a", 0.8187, 0.2622, 0.4636], ["N", "1a", 0.8177, 0.4629, 0.2683], ["N", "1a", 0.9252, 0.9805, 0.4864], ["N", "1a", 0.9277, 0.4709, 0.9743]], "relaxed_in": "r²SCAN", "starting_structure": "a calculated one from the Open Quantum Materials Database"}, "values": {"filled_shells": {"Y 4d": {"electrons_per_atom": 1.2, "centre_eV": -4.83, "lower_mark_eV": -6.8, "upper_mark_eV": -2.4}, "Mo 4d": {"electrons_per_atom": 3.9, "centre_eV": -4.9, "lower_mark_eV": -7.1, "upper_mark_eV": -0.5}, "O 2p": {"electrons_per_atom": 4.9, "centre_eV": -4.9, "lower_mark_eV": -7.0, "upper_mark_eV": -3.1}, "N 2p": {"electrons_per_atom": 4.0, "centre_eV": -4.44, "lower_mark_eV": -6.7, "upper_mark_eV": -2.5}}, "states_at_the_fermi_level_per_eV_per_atom": 0.25, "mean_states_per_eV_per_atom_in_ranges_from_the_fermi_level": {"−1.5 to 0 eV": 0.13, "−0.3 to 0 eV": 0.22, "0 to 0.3 eV": 0.3, "0 to 1.5 eV": 0.39}, "shares_at_the_fermi_level_percent": {"Mo 4d": 65, "N 2p": 19, "Y 4d": 7, "O 2p": 5, "the rest": 4}, "states_at_the_fermi_level_per_eV_per_atom_of_its_element": {"Y 4d": 0.087, "Mo 4d": 0.82, "O 2p": 0.067, "N 2p": 0.12}}, "ground_state": {"method": "r²SCAN", "program": "our DFT code", "energy_above_hull_meV_per_atom": 100, "magnetic_order": "none"}, "notes_on_the_results": {"notes": ["Within 1.5 eV of the Fermi level the density of states, per eV and atom and averaged over about 0.1 eV, is highest (0.56) at +1.45 eV. Unaveraged, it is under 0.002, as in a gap or a very light band, from about −1.97 to −1.12 eV."]}, "run_times": {"this_property": ["Our DFT code, r²SCAN single point with density of states (40 atoms, 112 k-points, 672-point k-mesh for the density of states): 15 min on 16 vCPUs (AMD EPYC)."]}}